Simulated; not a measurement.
{"formula": "CaMnPd6", "space_group": "P4/mmm", "property": "magnetocrystalline anisotropy and orbital moments", "method": {"name": "r²SCAN with spin–orbit coupling, in the projected form, by second variation, summed by tetrahedra", "program": "dft", "known_error": "On 20 ferromagnetic metals in our tests, given their measured structures and orders, it had the measured easy direction for 16 and the anisotropy constant within a factor of two for 10, but another order can reverse its sign. r²SCAN has no unique form for spins that can tilt. On 60 random magnets with small cells, in the DFT code but with smearing, older PAW data and coarser k-meshes, the spin–orbit part in its multicollinear form, which we trust less, differed from the projected form's by a median of 21%, and had the other sign for 6. In the projected form, second variation came within 10% of self-consistent runs for 56 of the 58 of those that had both."}, "notes": ["In the calculated order, spins are parallel out to 5.66 Å, and opposed in 1/3 of the Mn–Mn pairs at 8.00 Å and in half at 8.94 Å. The real crystal's pattern can be another.", "The anisotropy is for 0 K, and includes the dipolar energy. We haven't tested the orbital moments against measurements.", "An element's sites are numbered as they come in the structure.", "The remaining notes are on the crystal's structure and ground state.", "r²SCAN can give a metal moments that are too large, or that the real one lacks, and can choose the wrong order."], "values": {"anisotropy_constant_MJ_per_m3": -0.11, "anisotropy_energy_meV_per_magnetic_atom": -0.09, "easy_plane_at_right_angles_to": "c", "direction_is_clear_of_the_k_point_error": true, "orbital_moments_μB": {"spins along c": {"Mn": 0.013, "Pd2": 0.015, "Pd3": 0.014}, "spins along a": {"Mn": 0.013, "Pd2": 0.017, "Pd3": 0.012}}}, "structure": {"cell": {"a": 4.001, "c": 7.998}, "sites": [["Ca", "1a", 0, 0, 0], ["Mn", "1b", 0, 0, 0.5], ["Pd", "1c", 0.5, 0.5, 0], ["Pd", "1d", 0.5, 0.5, 0.5], ["Pd", "4i", 0, 0.5, 0.2661]], "relaxed_in": "r²SCAN", "starting_structure": "a calculated one from the Alexandria database"}, "ground_state": {"method": "r²SCAN", "program": "dft", "energy_above_hull_meV_per_atom": 40, "magnetic_order": "antiferromagnetic"}, "notes_on_the_results": {"notes": ["Spin–orbit coupling is added to the collinear state by second variation. In r²SCAN the spin moments within atomic spheres are Mn ±4.21, Pd2 ±0.20, Pd3 ±0.15 μB.", "The spins lie in the plane at right angles to c. Along c they cost 0.090 meV per magnetic atom more, so K = −0.112 MJ/m³, to within about 0.032 from the k-points and how they are summed.", "In meV per magnetic atom, the energy along a less that along c is made of +0.035 from spin–orbit coupling in second variation with smearing, +0.004 from removing the smearing and −0.128 from the dipolar fields between the atoms (without a sample's shape). Half the change in each element's spin–orbit energy is Ca +0.003, Mn −0.012, Pd +0.040. That splits what two elements cause together equally between them, and would add up to the first part if second order were exact.", "Orbital moments are means over a site's atoms, projected on orthogonalised (Löwdin) atomic orbitals, in second variation, and positive where parallel to the atom's spin.", "The dipolar part is summed over the spin density of the run without spin–orbit coupling. It leaves out each atom's field on itself, taking an atom to be all the points that lie nearest to it.", "In its projected form, r²SCAN sees the spin density only along the direction that is being tested, so a tilt of the spins away from that direction has no exchange field.", "The finest k-mesh has 1,944 points. The directions' energies are summed on it by tetrahedra, which have no smearing but converge more slowly with the k-mesh. The density, the spin and orbital moments and the elements' shares have a Gaussian smearing of 0.1 eV. The PAW data and the cutoff, of 528 eV, are the defaults of the DFT code."]}, "run_times": {"this_property": ["r²SCAN single point (16 atoms, 243 k-points, spin-polarised): 25 s on 8 vCPUs (Intel Xeon).", "NumPy and SciPy, dipolar sum over the spin density: 5 s on 8 vCPUs (Intel Xeon).", "r²SCAN single point with force-theorem magnetic anisotropy, continued from the converged state (16 atoms, 243 k-points, 1,944-point k-mesh for the non-self-consistent bands, spin-polarised): 4.6 min on 8 vCPUs (Intel Xeon).", "Together these used 41 vCPU-minutes."]}}